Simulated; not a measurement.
{"formula": "Sr3(AsO4)2", "space_group": "R-3m", "property": "elastic stiffness", "method": {"name": "r²SCAN, from the stresses under strains of about 1% with the atoms relaxed, at 0 K", "program": "dft", "known_error": "In our tests of r²SCAN on semiconductors and insulators without moments, the bulk modulus was typically 6% from the measured one (167 crystals), and the shear modulus 4%, mostly too high (57)."}, "notes": ["The constants are the independent ones, in Voigt's notation, with x along a and y in the plane of a and b.", "The first three moduli are a polycrystal's, as Hill's means of Reuss's and Voigt's bounds, and they give the sound speeds and the Debye temperature. The hydrostatic bulk modulus is a single crystal's, in the limit of zero pressure. The minimum conductivity is Cahill's estimate of what vibrations alone would carry in the same solid fully disordered, at high temperature, and isn't the crystal's.", "An elastically stable crystal can still have unstable vibrations.", "The remaining notes are on the crystal's structure and ground state.", "The gap in r²SCAN is typically 20 to 30% too narrow, by our tests."], "caution": "The crystal's structure or ground state is in some doubt; see the notes after the results.", "structure": {"cell": {"a": 5.588, "c": 20.064}, "sites": [["Sr", "3a", 0, 0, 0], ["Sr", "6c", 0, 0, 0.2033], ["As", "6c", 0, 0, 0.4062], ["O", "6c", 0, 0, 0.3226], ["O", "18h", 0.1649, 0.8351, 0.5656]], "relaxed_in": "r²SCAN", "starting_structure": "a calculated one from the Materials Project"}, "values": {"bulk_modulus_GPa": 92.0, "shear_modulus_GPa": 44.3, "young_modulus_GPa": 115, "poisson_ratio": 0.29, "elastically_stable": true, "elastic_constants_GPa": {"C11": 141, "C12": 55.0, "C13": 60.0, "C33": 210, "C44": 38.9, "C14": -5.0}, "density_g_per_cm3": 4.96, "hydrostatic_bulk_modulus_GPa": 90.4, "bulk_modulus_bounds_GPa": [90.4, 93.6], "shear_modulus_bounds_GPa": [43.2, 45.4], "universal_anisotropy_index": 0.28, "bulk_over_shear_modulus": 2.08, "young_moduli_along_x_y_z_GPa": [112, 112, 173], "linear_compressibilities_along_x_y_z_per_TPa": [4.41, 4.41, 2.25], "longitudinal_sound_speed_km_per_s": 5.52, "transverse_sound_speed_km_per_s": 2.99, "mean_sound_speed_km_per_s": 3.33, "debye_temperature_K": 413, "minimum_lattice_thermal_conductivity_W_per_m_K": 1.1}, "ground_state": {"method": "r²SCAN", "program": "dft", "energy_above_hull_meV_per_atom": 0, "magnetic_order": "none"}, "notes_on_the_results": {"notes": ["The remaining notes are on the crystal's structure and ground state.", "Learned potentials relaxed some other structures of this formula and put them higher, and DFT didn't calculate them, so one may still be lower."]}, "run_times": {"this_property": ["r²SCAN relaxation in a fixed cell for the elastic constants, 5 runs (13 atoms, 128 k-points): from 7 s (2 steps) to 22 s (5 steps) on 4 vCPUs (AMD EPYC), summing to 88 s."]}}